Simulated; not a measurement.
{"fragment": "HCOOH", "formula": "CH2O2", "covered_by": "CO*, 4 in the cell, or 3.9 a nm²", "face": "Ir(111)", "about": "Part of a network of reactions for the thermal atomic layer deposition of Ir on itself. The slab was cut from the crystal at rev-vdW-DF2's lattice (a = 3.859 Å), and is 11.1 Å thick, with its lowest 67% of atoms held. In rev-vdW-DF2's tests of this slab with Cl, CO and an adatom, a finer k-mesh than the energies' moved an energy of adsorption by up to 0.02 eV (1.0%), a wider cell (where the site was the same) by 0.05 eV (2.3%), and more held layers by 0.06 eV (2.9%), where the percentages are of those energies' mean size.", "method": "Plane-wave PAW DFT in our DFT code. rev-vdW-DF2 made the structures and vibrations, from starts that learned potentials proposed, and r²SCAN+rVV10, optB88-vdW and RPBE are single points on those structures. optB88-vdW is close kin to rev-vdW-DF2, so their agreement shows little. RPBE has no dispersion, so it binds large fragments too weakly, to the slab and to each other. A star marks what is adsorbed. Energies are electronic, with no zero-point energy unless they say so. PET-MAD ran with D3 dispersion. The slab is Ir96, with its lowest 64 atoms held, in a cell of 1.03 nm² by 27.5 Å, with a dipole correction. Its k-mesh is 2×2 shifted for structures and 3×3 shifted for energies, which are extrapolated from a Gaussian smearing of 0.2 eV. Each energy had a search for lower electronic states. rev-vdW-DF2's also tested for a magnet, and the other methods have spin only where it found one. In a bond or a structure the slab's atoms are marked (s) and the layer's (l), and z is from the slab's highest atom under the layer alone. Atoms count as bonded within 1.22 times the sum of their covalent radii plus 0.1 Å, and hollows of different stacking aren't told apart. Wavenumbers are with the slab held still, so by the reduced mass the stretch of a bond to one of its atoms is too low, by up to about half where that atom is much the lighter. The layer is held still too, so the stretch of a heavy atom's bond to one of its light atoms can be several times too low. The layer's copies are spectators, and whatever the equation names is added to them. Every structure has that same count, which stay whole on the slab but are arranged anew, and its energy is taken against the layer alone, as its own search arranged it, which needn't be the lowest way. What is added can squeeze the spectators into the rest of a small cell, which can cost more than on a wide face at this coverage. Only a metal atom that is added, bare or in a complex, may bond to spectators, and not if one of its ligands is their like. Any other bond to one counts as another species, and so as another step. Whether such a layer would form, or last at a process's temperature, isn't tested here.", "the_layer_alone_in_rev-vdW-DF2": {"copies_by_their_bonds": {"C to 1 Ir": 4}}, "known_errors": ["Against 9 binding energies of H, O and small molecules on Ru, Rh and Ir, derived from measurements, the mean absolute error was 0.33 eV (29% of the mean size) in rev-vdW-DF2, 0.49 (43%) in r²SCAN+rVV10, 0.33 (29%) in optB88-vdW and 0.29 (25%) in RPBE. In rev-vdW-DF2, all of them were too strong. RPBE's error is mostly that of NH₃ and two alkanes, which it binds too weakly or not at all. In rev-vdW-DF2, 7 differences between them of over 0.2 eV (0.61 on average) were 25% off, and 100% had the right sign. So rev-vdW-DF2 missed our pass mark (0.2 eV and 25%, with differences under 50% off and 85% right in sign). Trends between faces are barely tested. No measured case had a halogen, a precursor or a large ligand, or was on Mo or a compound.", "That check is of clean faces. Among spectators only two values were checked, water's binding among O on Ru and CO's barrier to burning among O on Rh (with 0.44 of a layer, against the measured 0.5), and the mean absolute error was 0.18 eV (20% of the mean size) in rev-vdW-DF2, 0.33 (37%) in r²SCAN+rVV10, 0.18 (21%) in optB88-vdW and 0.27 (30%) in RPBE. These are too few for a pass.", "A lower arrangement may exist. A fragment that is no step's reactant has seldom had such a start.", "Of 161 random states and tops on covered faces, a search twice as long from another seed found one lower by over 0.1 eV for 29 (18%), by 1.12 eV at most, and only a higher one for 25. It found one for 1 of the 2 that had none.", "In 14 random cases with no spin in the narrower cells, VASP's r²SCAN+rVV10 gave the saddles' heights over their two ends within 0.008 eV of this program's on average (1.0% of their mean size), and 0.04 eV at worst."], "search": "The learned potential PET-MAD relaxed 72 starts, and then 32 changes to the lowest. Some were set aside, as it broke up (5 starts). Another learned potential relaxed the lowest again. DFT relaxed 3 of the proposed structures.", "reaction": "HCOOH(g) → HCOOH*", "its_energy_eV": {"covered": {"rev-vdW-DF2": -0.67, "r²SCAN+rVV10": -0.93, "optB88-vdW": -0.7, "RPBE": 0.22, "range": "1.15 eV, 183% of their mean size (0.26 eV without RPBE)", "signs": "differ, but only by RPBE's"}, "clean": {"rev-vdW-DF2": -0.74, "r²SCAN+rVV10": -0.96, "optB88-vdW": -0.75, "RPBE": -0.06}}, "rise_from_the_clean_face_eV": {"rev-vdW-DF2": 0.07, "r²SCAN+rVV10": 0.03, "optB88-vdW": 0.05, "RPBE": 0.27, "range": "0.24 eV, 229% of their mean size (0.04 eV without RPBE)", "signs": "too near zero to tell"}, "in_rev-vdW-DF2": {"bonded": "O to 1 Ir", "bonded_on_the_clean_face": "O to 1 Ir", "bonds_to_the_slab_Å": {"O1–Ir(s)": [2.19]}, "own_bonds_Å": {"O1–C2": 1.24, "C2–H3": 1.1, "C2–O4": 1.3, "O4–H5": 1.02}, "bader_charge_e": 0.03, "bader_charges_e": {"O1": -1.1, "C2": 1.57, "H3": 0.12, "O4": -1.09, "H5": 0.53}, "work_function_eV": {"the_layer_alone": 5.99, "with_it": 5.47}, "wavenumbers_cm-1": "72 79 152 159 257 292 664 682 976 1160 1309 1353 1578 2808 3028", "to_the_nearest_spectators_Å": ["O1–C(l) 2.94", "O1–C(l) 2.95", "O4–C(l) 4.04"], "structure_Å": "O1 0.00 0.00 2.01; C2 0.73 0.42 2.93; H3 0.44 0.25 3.97; O4 1.86 1.07 2.80; H5 2.08 1.20 1.81; Ir(s) 0.22 0.13 -0.16; C(l) -1.27 2.65 1.81; C(l) 1.66 -2.42 1.81; C(l) 5.67 0.12 1.84"}, "run_times": ["a search for a fragment's layers with the learned potential PET-MAD (136 atoms): 3,047 s on 16 vCPUs (AMD EPYC).", "anneals by molecular dynamics, and relaxations with a learned potential, and not DFT (104 atoms): 102 s on one shared H100.", "relaxations with a learned potential, and not DFT, 2 runs (104 to 109 atoms): 1 s each on one shared H100.", "rev-vdW-DF2 relaxation of a slab in our DFT code, 8 runs (104 to 109 atoms): 62 to 179 s each on 16 vCPUs (AMD EPYC, Intel Xeon).", "rev-vdW-DF2 single point on a slab in our DFT code, with a search for lower electronic states, 3 runs (104 to 109 atoms): 61 to 628 s each on 16 vCPUs (AMD EPYC, Intel Xeon).", "a search for a fragment's poses with the learned potential PET-MAD (101 atoms): 772 s on 16 vCPUs (AMD EPYC).", "a search for a fragment's poses among spectators with the learned potential PET-MAD (109 atoms): 335 s on 16 vCPUs (AMD EPYC).", "r²SCAN+rVV10 single point on a slab in our DFT code, with a search for lower electronic states, 2 runs (104 to 109 atoms): 226 to 332 s each on 16 vCPUs (AMD EPYC, Intel Xeon).", "optB88-vdW single point on a slab in our DFT code, with a search for lower electronic states, 2 runs (104 to 109 atoms): 69 to 168 s each on 16 vCPUs (AMD EPYC, Intel Xeon).", "RPBE single point on a slab in our DFT code, with a search for lower electronic states, 2 runs (104 to 109 atoms): 55 to 65 s each on 16 vCPUs (AMD EPYC).", "rev-vdW-DF2 force constants of an adsorbate by finite differences in our DFT code (109 atoms): 874 s on 16 vCPUs (AMD EPYC)."]}